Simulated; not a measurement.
{"formula": "Al3RhS6", "space_group": "R-3", "property": "electric field gradients and quadrupole couplings", "method": {"name": "r²SCAN", "program": "dft", "known_error": "In our tests on 74 crystals, 83 quadrupole couplings of various elements lay typically 10% from the measured ones, and within 25% four times in five, though small ones can be far off."}, "notes": ["The gradients are for atoms at rest. Vzz is the tensor's principal value of largest size. A coupling is the size of eQVzz/h, for the isotope's tabulated quadrupole moment Q (Stone, IAEA, INDC(NDS)-0833, 2021). A site's number counts its element's sites in the structure's order.", "The remaining notes are on the crystal's structure and ground state.", "The gap in r²SCAN is typically 20 to 30% too narrow, by our tests."], "values": {"sites": {"Al1": {"Vzz_1e21_V_per_m2": 0.165, "asymmetry": 0.0, "Vzz_axis": "along c", "isotope": "27Al", "quadrupole_coupling_size_MHz": 0.584, "highest_NQR_line_MHz": 0.175}, "Al2": {"Vzz_1e21_V_per_m2": 0.52, "asymmetry": 0.0, "Vzz_axis": "along c", "isotope": "27Al", "quadrupole_coupling_size_MHz": 1.84, "highest_NQR_line_MHz": 0.551}, "Rh": {"Vzz_1e21_V_per_m2": -0.52, "asymmetry": 0.0}, "S": {"Vzz_1e21_V_per_m2": 8.44, "asymmetry": 0.77, "isotope": "33S", "quadrupole_coupling_size_MHz": 14.2, "highest_NQR_line_MHz": 7.75}}}, "structure": {"cell": {"a": 6.007, "c": 16.823}, "sites": [["Al", "3a", 0, 0, 0], ["Al", "6c", 0, 0, 0.3194], ["Rh", "3b", 0, 0, 0.5], ["S", "18f", 0.0122, 0.3204, 0.5883]], "relaxed_in": "r²SCAN", "starting_structure": "a calculated one from the Alexandria database"}, "ground_state": {"method": "r²SCAN", "program": "dft", "energy_above_hull_meV_per_atom": 81, "magnetic_order": "none"}, "notes_on_the_results": {"notes": ["By Löwdin's projections, Al1's p orbital along the axis of Vzz holds 0.57 electrons, and the two across it 0.56 each on average; Al2's p orbital along the axis of Vzz holds 0.56 electrons, and the two across it 0.57 each on average. These counts move charge from anions to cations, so they compare only between sites with like neighbours, and to about 0.03 electron. In our tests an imbalance of under 0.2 electron followed the gradient poorly."]}, "run_times": {"this_property": ["r²SCAN single point with electric field gradients (10 atoms, 6×6×6 k-mesh): 8 s on 4 vCPUs (AMD EPYC).", "r²SCAN single point (10 atoms, 6×6×6 k-mesh): 9 s on 4 vCPUs (AMD EPYC).", "Together these used 68 vCPU-seconds."]}}